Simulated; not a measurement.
{"series": "the step H in the O vacancy → the vacancy + H on a nearby anion, in a cell of charge +1, at the O vacancy of amorphous Al₂O₃ in a stack of amorphous Al₂O₃ on amorphous SiO₂, by its depth at interface 1, amorphous Al₂O₃ under amorphous SiO₂", "what_changes": "its depth, and with it the local bonds and strain, which differ from site to site", "about": "These values are gathered from the members' own records, and the series may have further members that aren't given here. A pair of members is compared in the methods that have both. The methods disagree on it if two put it in opposite orders, each by more than any stated margin, and it's otherwise too close to tell if one is within that margin. Signs are counted likewise. A percentage is null where the mean size is within the margin. Agreement between methods doesn't show that they're right.", "quantities": [{"quantity": "the barrier from the start, in eV", "methods_and_checks": ["Plane-wave PAW DFT, with waves that fade out about a cutoff of 510 eV and end at 561, the one k-point (¼, ¼, ¼) and 0.01 eV of Gaussian smearing. A learned potential proposed each route, and r²SCAN and HSE06 each relaxed its ends and its elastic band, unless a member's note says otherwise. The other hybrids are single points on HSE06's path, and the other functionals on r²SCAN's. Each member has its own lowest route, so the partner atoms can differ, as well as what the series changes. A route has a start and an end. Each is this route's own local minimum, with the reactants or the products side by side, and their lowest form can lie well under it. Against 10 measured activation energies of H₂'s reaction with dangling bonds and of the H's loss, with zero-point terms, HSE06 was 0.35 eV off on average (16% of their size). That missed our marks, but beat predicting no change between like cases. The others' mean misses were: HISS 0.36 eV (17%), r²SCAN 0.39 eV (18%). At the Si and Ge of a channel, its barriers counted from H₂ in the gas were on average 0.33 eV too low (21%), and its energies to free an H atom 0.48 eV too high (18%). Some of the measured barriers count from H₂ dissolved in the oxide, which could move that first error by 0.1 eV (6%) either way. Those are all in Si, SiGe, SiC or SiO₂, and no other material's, passivant's or step's energy was checked."], "members": [{"member": "at a depth of 1.2 Å (O118, which was bonded to three Al)", "note": "In HSE06 and r²SCAN the program warned that an end may lie above its minimum, which would make the barrier from it too low. In r²SCAN an atom over 5 Å away moves by over 0.4 Å between the ends, so the energies may include a change in the stack itself.", "HSE06": 2.36, "HISS": 2.59, "r²SCAN": 2.45}, {"member": "at a depth of 2.1 Å (O98, which was bonded to three Al)", "note": "In r²SCAN another route's end, with the products placed otherwise, lies 0.72 eV under this one's, so the barrier from there is that much higher.", "HSE06": 2.97, "HISS": 3.25, "r²SCAN": 3.0}, {"member": "at a depth of 2.6 Å (O194, which was bonded to three Al)", "note": "In r²SCAN another route's end, with the products placed otherwise, lies 0.20 eV under this one's, so the barrier from there is that much higher.", "HSE06": 3.54, "HISS": 3.87, "r²SCAN": 3.56}, {"member": "at a depth of 5.2 Å (O175, which was bonded to four Al)", "note": "In r²SCAN another route's end, with the products placed otherwise, lies 0.47 eV under this one's, so the barrier from there is that much higher.", "HSE06": 3.18, "HISS": 3.45, "r²SCAN": 3.24}], "agreement": {"margin": 0.05, "all methods": {"on_each_member's_sign": {"agree": 4, "disagree": 0}, "on_each_pair's_order": {"agree": 6, "disagree": 0}}, "HISS against HSE06": {"on_each_member's_sign": {"agree": 4, "disagree": 0}, "on_each_pair's_order": {"agree": 6, "disagree": 0}, "mean_difference": 0.277, "mean_absolute_difference_as_percent_of_the_mean_size": 9.2, "mean_absolute_difference_in_changes_between_members_as_percent_of_their_mean_size": 8.3}, "r²SCAN against HSE06": {"on_each_member's_sign": {"agree": 4, "disagree": 0}, "on_each_pair's_order": {"agree": 6, "disagree": 0}, "mean_difference": 0.05, "mean_absolute_difference_as_percent_of_the_mean_size": 1.7, "mean_absolute_difference_in_changes_between_members_as_percent_of_their_mean_size": 6.4}}}, {"quantity": "the reverse barrier, in eV", "methods_and_checks": ["Plane-wave PAW DFT, with waves that fade out about a cutoff of 510 eV and end at 561, the one k-point (¼, ¼, ¼) and 0.01 eV of Gaussian smearing. A learned potential proposed each route, and r²SCAN and HSE06 each relaxed its ends and its elastic band, unless a member's note says otherwise. The other hybrids are single points on HSE06's path, and the other functionals on r²SCAN's. Each member has its own lowest route, so the partner atoms can differ, as well as what the series changes. A route has a start and an end. Each is this route's own local minimum, with the reactants or the products side by side, and their lowest form can lie well under it. Against 10 measured activation energies of H₂'s reaction with dangling bonds and of the H's loss, with zero-point terms, HSE06 was 0.35 eV off on average (16% of their size). That missed our marks, but beat predicting no change between like cases. The others' mean misses were: HISS 0.36 eV (17%), r²SCAN 0.39 eV (18%). At the Si and Ge of a channel, its barriers counted from H₂ in the gas were on average 0.33 eV too low (21%), and its energies to free an H atom 0.48 eV too high (18%). Some of the measured barriers count from H₂ dissolved in the oxide, which could move that first error by 0.1 eV (6%) either way. Those are all in Si, SiGe, SiC or SiO₂, and no other material's, passivant's or step's energy was checked."], "members": [{"member": "at a depth of 1.2 Å (O118, which was bonded to three Al)", "note": "In HSE06 and r²SCAN the program warned that an end may lie above its minimum, which would make the barrier from it too low. In r²SCAN an atom over 5 Å away moves by over 0.4 Å between the ends, so the energies may include a change in the stack itself.", "HSE06": 0.86, "HISS": 0.91, "r²SCAN": 0.76}, {"member": "at a depth of 2.1 Å (O98, which was bonded to three Al)", "note": "In r²SCAN another route's end, with the products placed otherwise, lies 0.72 eV under this one's, so the barrier from there is that much higher.", "HSE06": 0.46, "HISS": 0.51, "r²SCAN": 0.34}, {"member": "at a depth of 2.6 Å (O194, which was bonded to three Al)", "note": "In r²SCAN another route's end, with the products placed otherwise, lies 0.20 eV under this one's, so the barrier from there is that much higher.", "HSE06": 0.6, "HISS": 0.65, "r²SCAN": 0.48}, {"member": "at a depth of 5.2 Å (O175, which was bonded to four Al)", "note": "In r²SCAN another route's end, with the products placed otherwise, lies 0.47 eV under this one's, so the barrier from there is that much higher.", "HSE06": 0.38, "HISS": 0.39, "r²SCAN": 0.3}], "agreement": {"margin": 0.05, "all methods": {"on_each_member's_sign": {"agree": 4, "disagree": 0}, "on_each_pair's_order": {"agree": 5, "disagree": 0, "too_close_to_tell": 1}}, "HISS against HSE06": {"on_each_member's_sign": {"agree": 4, "disagree": 0}, "on_each_pair's_order": {"agree": 6, "disagree": 0}, "mean_difference": 0.04, "mean_absolute_difference_as_percent_of_the_mean_size": 7.0, "mean_absolute_difference_in_changes_between_members_as_percent_of_their_mean_size": 7.6}, "r²SCAN against HSE06": {"on_each_member's_sign": {"agree": 4, "disagree": 0}, "on_each_pair's_order": {"agree": 5, "disagree": 0, "too_close_to_tell": 1}, "mean_difference": -0.105, "mean_absolute_difference_as_percent_of_the_mean_size": 18.3, "mean_absolute_difference_in_changes_between_members_as_percent_of_their_mean_size": 8.9}}}, {"quantity": "the reaction energy, in eV", "methods_and_checks": ["Plane-wave PAW DFT, with waves that fade out about a cutoff of 510 eV and end at 561, the one k-point (¼, ¼, ¼) and 0.01 eV of Gaussian smearing. A learned potential proposed each route, and r²SCAN and HSE06 each relaxed its ends and its elastic band, unless a member's note says otherwise. The other hybrids are single points on HSE06's path, and the other functionals on r²SCAN's. Each member has its own lowest route, so the partner atoms can differ, as well as what the series changes. A route has a start and an end. Each is this route's own local minimum, with the reactants or the products side by side, and their lowest form can lie well under it. Against 10 measured activation energies of H₂'s reaction with dangling bonds and of the H's loss, with zero-point terms, HSE06 was 0.35 eV off on average (16% of their size). That missed our marks, but beat predicting no change between like cases. The others' mean misses were: HISS 0.36 eV (17%), r²SCAN 0.39 eV (18%). At the Si and Ge of a channel, its barriers counted from H₂ in the gas were on average 0.33 eV too low (21%), and its energies to free an H atom 0.48 eV too high (18%). Some of the measured barriers count from H₂ dissolved in the oxide, which could move that first error by 0.1 eV (6%) either way. Those are all in Si, SiGe, SiC or SiO₂, and no other material's, passivant's or step's energy was checked."], "members": [{"member": "at a depth of 1.2 Å (O118, which was bonded to three Al)", "note": "In HSE06 and r²SCAN the program warned that an end may lie above its minimum, which would make the barrier from it too low. In r²SCAN an atom over 5 Å away moves by over 0.4 Å between the ends, so the energies may include a change in the stack itself.", "HSE06": 1.5, "HISS": 1.68, "r²SCAN": 1.68}, {"member": "at a depth of 2.1 Å (O98, which was bonded to three Al)", "note": "In r²SCAN another route's end, with the products placed otherwise, lies 0.72 eV under this one's, so the barrier from there is that much higher.", "HSE06": 2.5, "HISS": 2.74, "r²SCAN": 2.66}, {"member": "at a depth of 2.6 Å (O194, which was bonded to three Al)", "note": "In r²SCAN another route's end, with the products placed otherwise, lies 0.20 eV under this one's, so the barrier from there is that much higher.", "HSE06": 2.94, "HISS": 3.22, "r²SCAN": 3.08}, {"member": "at a depth of 5.2 Å (O175, which was bonded to four Al)", "note": "In r²SCAN another route's end, with the products placed otherwise, lies 0.47 eV under this one's, so the barrier from there is that much higher.", "HSE06": 2.8, "HISS": 3.06, "r²SCAN": 2.94}], "agreement": {"margin": 0.05, "all methods": {"on_each_member's_sign": {"agree": 4, "disagree": 0}, "on_each_pair's_order": {"agree": 6, "disagree": 0}}, "HISS against HSE06": {"on_each_member's_sign": {"agree": 4, "disagree": 0}, "on_each_pair's_order": {"agree": 6, "disagree": 0}, "mean_difference": 0.24, "mean_absolute_difference_as_percent_of_the_mean_size": 9.9, "mean_absolute_difference_in_changes_between_members_as_percent_of_their_mean_size": 6.9}, "r²SCAN against HSE06": {"on_each_member's_sign": {"agree": 4, "disagree": 0}, "on_each_pair's_order": {"agree": 6, "disagree": 0}, "mean_difference": 0.155, "mean_absolute_difference_as_percent_of_the_mean_size": 6.4, "mean_absolute_difference_in_changes_between_members_as_percent_of_their_mean_size": 3.0}}}]}